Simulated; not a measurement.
{"material": "amorphous SiO₂/largely crystalline HfO₂ with an oxide layer of Ho, at 10.9×10¹⁴ cations/cm²", "family": "thinner and thicker dipole layers between amorphous silica and largely crystalline hafnia", "design": {"dopant": "Ho", "codopant": null, "share": 50, "cations": 12}, "added_cations_1e14_per_cm2": {"Ho": 10.88}, "method": "Learned potentials made this structure. NEP89 quenched the two films, and PET-MAD relaxed them, and then, with every mass set to 25 u, melted the middle of the stack at 5000 K, held it at 3200 K for 4.5 ps, cooled it to 1400 K in 9 ps and then to 100 K, and relaxed it. r²SCAN in our DFT code at 500 eV (PAW, Γ point, dipole correction) then relaxed it for up to 12 steps, towards 0.12 eV/Å. Atoms tagged 0 stayed where the potentials put them, and those tagged 2 moved as one body. The undoped stacks' and crystalline oxides' values were calculated beforehand in our DFT code, with the same PAW files. A threshold shift is the vacuum step of a blank, which is the same stack with a layer of HfO₂, less this stack's. The learned potential is poor for open 4f shells, so it melted Y in place of Ho, and only the DFT relaxation tells the two apart. There Ho is trivalent, with its 4f electrons held in the core, so their levels are left out of the gap. The blank's layer has as many cations as this one. What HSE06 adds to the blank is taken from a blank with eight. No cell was tested for whether bonds still join the silica to the hafnia.", "check_against_measurements": "At this dose the method failed its check. With La, Al and Y, mean shifts from the blank were 0.37 V off, where predicting no shift gives 0.29, though the three came out in the measured order. From the stack with no layer, which wasn't the check's zero, they were 0.20 V off. The measured values were interpolated or scaled from other doses, and the other elements and quantities are unchecked at this one. No measured shift was compared for Ho.", "limits": "There is no silicon channel, gate metal or fixed charge, and the layer was put at the interface by hand. The potentials have no explicit long-range electrostatics. PET-MAD's energies favour large dipoles more than r²SCAN's do, so it probably exaggerates differences between layers. The slab's free faces can set its gap. The melt's height is fixed by an assumed volume for each oxide, which the added thickness mostly repeats.", "note": "This is one small glass. Its step scatters from glass to glass by 0.6 to 1.2 V, depending on the layer, so only the mean of many is a prediction. A state's shares are as our DFT code divides it among the atoms, and another division would give other shares.", "caution": "Some of these results are doubtful; see the notes after them.", "zero_of_the_shifts": "The blank only adds HfO₂ to HfO₂, which should shift nothing, yet its vacuum step lies 0.41 ± 0.05 V from that of the stack with no layer, for an unknown cause. So the zero of these shifts is unsure by about that much, and those from the blank were mostly more negative than the measured ones.", "threshold_shift_of_all_cells_V": {"mean": -0.715, "standard_error": 0.075, "cells": 128, "mean_from_the_stack_with_no_layer": -0.305}, "r2SCAN": {"vacuum_step_hafnia_less_silica_eV": -0.786, "slab_gap_eV": 4.059, "highest_filled_state_shares": {"O": 0.93, "Si": 0.0, "Hf": 0.07, "Ho": 0.0}, "lowest_empty_state_shares": {"O": 0.4, "Si": 0.0, "Hf": 0.6, "Ho": 0.0}, "threshold_shift_V": -1.206, "largest_force_left_eV_per_angstrom": 0.114, "dopants": {"Ho": {"effective_coordination_number": 5.33, "oxygen_bond_angstrom": 2.265, "share_of_its_oxygens_on_Si": 0.61, "share_of_its_oxygens_on_Hf": 0.32}}, "Si_O_Si_bridges": 37, "oxygens_on_one_Si": 22, "O_O_bonds": 0}, "structure_from_the_learned_potentials": {"cell_angstrom": [10.5, 10.5, 31.0], "elements": "O O Si O Si Si Si O O O O Si O O O O O O O Si O Si O Si O Si Si O O Si O Si O O O O O Si O O Si O Si Si O O Si O O O O Si Si O O O Si O Si O O O O O O O O Si O Si Si O Hf O O Hf O Hf O O Hf O Hf O O O O O Hf Hf O O Hf O O O O Hf O O Hf O O O O O O O Hf Hf O O O O Hf O Hf O Hf Hf O O Hf Hf Hf O O Hf O O Hf O Hf O O O O Hf O Hf O O O O Ho Ho Ho O O Ho Ho O O O Ho O Ho Ho O O O O O O Ho O Ho Ho O O O O Ho O", "tags": "011100011011011010010101011011011011110001000101111110110001100010011101221111111222212112211211212112111122122121222221122211212222211122112121111111111111111111111111111111", "positions_angstrom": [[1.367, 3.552, 9.186], [8.256, 4.975, 12.864], [6.941, 4.729, 9.684], [6.905, 2.408, 12.864], [2.68, 0.043, 7.39], [1.785, 3.06, 7.689], [7.221, 2.867, 6.074], [1.302, 7.709, 18.706], [9.478, 7.64, 11.011], [1.906, 1.447, 7.622], [5.397, 0.37, 10.794], [4.129, 10.235, 11.595], [5.672, 4.278, 8.777], [6.979, 9.084, 11.769], [6.108, 5.594, 10.872], [3.459, 10.0, 8.736], [3.718, 4.148, 10.708], [0.466, 3.497, 6.764], [2.461, 7.602, 8.716], [2.323, 1.773, 12.631], [6.526, 1.433, 5.673], [2.154, 6.63, 11.999], [8.234, 2.994, 7.426], [6.898, 10.252, 10.642], [9.153, 5.465, 6.696], [7.899, 2.406, 11.631], [8.665, 6.96, 15.086], [6.089, 9.77, 6.907], [7.91, 0.968, 10.889], [5.42, 2.424, 17.272], [8.081, 5.749, 9.015], [0.124, 8.746, 10.995], [2.888, 0.793, 11.473], [5.876, 3.805, 6.287], [4.387, 10.003, 13.179], [3.724, 6.501, 11.606], [5.0, 4.725, 13.161], [2.091, 4.037, 10.586], [10.291, 7.312, 8.009], [7.688, 7.738, 7.485], [4.943, 3.433, 7.598], [9.485, 7.787, 16.233], [8.811, 6.591, 7.817], [9.366, 3.856, 6.544], [3.839, 0.305, 6.243], [3.839, 8.816, 10.843], [5.399, 0.698, 6.639], [1.663, 3.08, 11.852], [9.741, 0.943, 16.6], [8.671, 2.798, 15.2], [3.613, 8.119, 20.912], [8.664, 1.189, 15.395], [10.049, 0.846, 12.76], [5.242, 8.067, 8.697], [7.705, 3.534, 10.449], [10.198, 10.109, 11.759], [3.756, 8.474, 9.268], [8.5, 3.417, 5.155], [6.584, 8.789, 8.074], [4.678, 3.169, 18.529], [1.681, 9.047, 15.737], [1.533, 9.385, 7.094], [3.312, 3.668, 7.387], [7.314, 9.8, 9.123], [3.097, 0.209, 20.333], [0.505, 9.265, 9.487], [5.182, 1.82, 7.83], [4.963, 9.049, 20.809], [9.511, 2.331, 12.184], [4.657, 5.164, 11.668], [1.046, 8.33, 8.273], [1.441, 8.046, 11.706], [8.398, 9.721, 24.311], [4.9, 0.656, 25.838], [4.525, 1.037, 17.099], [1.679, 9.176, 20.212], [8.732, 3.898, 18.143], [4.868, 3.854, 20.46], [8.419, 5.066, 22.244], [1.484, 10.407, 18.53], [10.04, 0.725, 21.765], [10.146, 5.589, 24.029], [1.394, 4.47, 24.315], [3.148, 0.333, 24.026], [3.146, 5.58, 24.02], [4.866, 5.248, 22.146], [10.148, 0.338, 24.018], [6.775, 2.99, 20.583], [6.76, 1.29, 21.938], [6.648, 7.056, 25.411], [1.396, 0.655, 25.839], [6.292, 8.089, 21.104], [1.758, 5.744, 18.438], [1.394, 3.097, 25.789], [4.895, 2.24, 21.887], [6.266, 5.388, 19.951], [4.893, 3.098, 25.793], [8.113, 2.425, 19.283], [3.146, 3.054, 23.833], [8.626, 7.111, 20.774], [8.127, 9.048, 20.291], [8.395, 5.909, 25.845], [6.845, 1.827, 17.788], [1.39, 4.882, 22.211], [1.418, 10.051, 22.19], [8.533, 1.909, 22.321], [10.147, 8.312, 23.832], [6.647, 8.31, 23.828], [6.809, 6.156, 21.61], [10.148, 7.059, 25.417], [4.897, 5.907, 25.834], [8.016, 8.654, 18.343], [10.148, 3.062, 23.831], [10.002, 2.111, 20.079], [3.148, 7.054, 25.408], [3.147, 8.306, 23.824], [10.149, 1.805, 25.413], [6.649, 0.337, 24.021], [6.648, 1.803, 25.416], [3.062, 1.272, 21.961], [1.154, 2.014, 22.025], [8.398, 0.655, 25.839], [1.397, 9.72, 24.31], [3.148, 1.803, 25.417], [0.98, 3.49, 20.584], [2.945, 2.849, 20.539], [8.397, 8.35, 25.785], [2.958, 6.369, 21.831], [4.896, 8.348, 25.782], [8.399, 3.097, 25.787], [4.897, 4.466, 24.314], [6.648, 5.585, 24.023], [8.398, 4.472, 24.317], [3.092, 5.428, 20.091], [0.027, 5.274, 20.065], [5.349, 3.325, 15.937], [1.4, 8.349, 25.783], [4.899, 9.72, 24.31], [10.102, 9.681, 20.284], [10.134, 6.199, 21.784], [1.399, 5.908, 25.84], [8.356, 9.875, 22.245], [6.642, 3.058, 23.836], [1.243, 7.406, 21.513], [2.779, 1.658, 18.492], [10.41, 4.577, 13.097], [8.706, 6.08, 17.997], [7.598, 7.778, 14.146], [0.134, 5.598, 17.198], [6.905, 4.019, 14.347], [6.25, 9.973, 17.475], [2.196, 2.165, 16.401], [1.022, 1.121, 13.372], [1.411, 3.569, 18.587], [3.304, 0.021, 15.298], [7.889, 5.761, 15.878], [0.099, 9.476, 17.247], [1.201, 6.848, 15.451], [9.073, 0.406, 13.972], [1.968, 6.108, 13.499], [5.118, 9.335, 15.697], [7.288, 0.388, 15.647], [9.902, 6.529, 14.102], [1.37, 5.441, 11.076], [0.055, 3.248, 16.699], [3.334, 2.08, 13.819], [7.808, 6.965, 12.047], [6.457, 9.686, 14.002], [2.719, 5.642, 16.701], [5.266, 9.571, 19.338], [5.013, 10.115, 22.098], [0.906, 4.106, 14.895], [3.107, 3.802, 15.256], [7.499, 0.531, 20.118]]}, "structure_after_r2SCAN": {"cell_angstrom": [10.5, 10.5, 31.0], "elements": "O O Si O Si Si Si O O O O Si O O O O O O O Si O Si O Si O Si Si O O Si O Si O O O O O Si O O Si O Si Si O O Si O O O O Si Si O O O Si O Si O O O O O O O O Si O Si Si O Hf O O Hf O Hf O O Hf O Hf O O O O O Hf Hf O O Hf O O O O Hf O O Hf O O O O O O O Hf Hf O O O O Hf O Hf O Hf Hf O O Hf Hf Hf O O Hf O O Hf O Hf O O O O Hf O Hf O O O O Ho Ho Ho O O Ho Ho O O O Ho O Ho Ho O O O O O O Ho O Ho Ho O O O O Ho O", "tags": "011100011011011010010101011011011011110001000101111110110001100010011101221111111222212112211211212112111122122121222221122211212222211122112121111111111111111111111111111111", "positions_angstrom": [[1.367, 3.552, 9.186], [8.154, 5.033, 12.735], [6.935, 4.747, 9.681], [6.84, 2.478, 12.788], [2.68, 0.043, 7.39], [1.785, 3.06, 7.689], [7.221, 2.867, 6.074], [1.15, 7.861, 18.39], [9.44, 7.662, 10.956], [1.906, 1.447, 7.622], [5.362, 0.434, 10.707], [4.06, 10.342, 11.485], [5.672, 4.278, 8.777], [6.873, 9.115, 11.728], [6.08, 5.631, 10.829], [3.459, 10.0, 8.736], [3.689, 4.208, 10.64], [0.466, 3.497, 6.764], [2.461, 7.602, 8.716], [2.305, 1.859, 12.506], [6.526, 1.433, 5.673], [2.129, 6.686, 11.943], [8.234, 2.994, 7.426], [6.855, 10.288, 10.615], [9.153, 5.465, 6.696], [7.873, 2.428, 11.598], [8.556, 7.033, 14.949], [6.089, 9.77, 6.907], [7.88, 0.986, 10.871], [5.225, 2.628, 16.997], [8.081, 5.749, 9.015], [0.08, 8.774, 10.983], [2.86, 0.939, 11.29], [5.876, 3.805, 6.287], [4.229, 10.133, 13.078], [3.69, 6.567, 11.507], [4.895, 4.801, 13.096], [2.067, 4.111, 10.548], [10.291, 7.312, 8.009], [7.688, 7.738, 7.485], [4.943, 3.433, 7.598], [9.399, 7.862, 16.067], [8.811, 6.591, 7.817], [9.366, 3.856, 6.544], [3.839, 0.305, 6.243], [3.804, 8.872, 10.828], [5.399, 0.698, 6.639], [1.604, 3.185, 11.809], [9.473, 1.122, 16.599], [8.544, 2.905, 15.047], [3.488, 8.329, 20.633], [8.517, 1.31, 15.278], [10.051, 0.886, 12.725], [5.242, 8.067, 8.697], [7.713, 3.541, 10.398], [10.121, 10.129, 11.732], [3.756, 8.474, 9.268], [8.5, 3.417, 5.155], [6.584, 8.789, 8.074], [4.493, 3.362, 18.257], [1.443, 9.222, 15.515], [1.533, 9.385, 7.094], [3.312, 3.668, 7.387], [7.314, 9.8, 9.123], [2.92, 0.464, 20.041], [0.505, 9.265, 9.487], [5.182, 1.82, 7.83], [4.84, 9.25, 20.498], [9.487, 2.359, 12.142], [4.62, 5.228, 11.594], [1.046, 8.33, 8.273], [1.397, 8.1, 11.713], [8.255, 9.972, 23.975], [4.757, 0.908, 25.503], [4.341, 1.245, 16.835], [1.58, 9.381, 19.877], [8.652, 4.03, 17.9], [4.743, 4.059, 20.156], [8.279, 5.322, 21.915], [1.448, 10.529, 18.148], [9.93, 0.927, 21.438], [10.002, 5.84, 23.694], [1.25, 4.721, 23.979], [3.005, 0.584, 23.691], [3.003, 5.831, 23.685], [4.733, 5.479, 21.83], [10.005, 0.589, 23.683], [6.644, 3.166, 20.2], [6.614, 1.511, 21.606], [6.504, 7.307, 25.076], [1.252, 0.906, 25.504], [6.187, 8.315, 20.76], [1.682, 5.91, 18.128], [1.25, 3.348, 25.454], [4.764, 2.474, 21.584], [6.132, 5.589, 19.642], [4.749, 3.35, 25.458], [7.99, 2.526, 18.943], [3.002, 3.306, 23.497], [8.504, 7.283, 20.334], [8.042, 9.257, 19.956], [8.252, 6.16, 25.51], [6.666, 2.04, 17.461], [1.227, 5.116, 21.874], [1.268, 10.265, 21.862], [8.4, 2.125, 21.941], [10.003, 8.563, 23.497], [6.503, 8.561, 23.493], [6.658, 6.381, 21.28], [10.004, 7.31, 25.082], [4.754, 6.158, 25.499], [7.954, 9.065, 17.993], [10.005, 3.313, 23.496], [9.904, 2.255, 19.755], [3.004, 7.305, 25.072], [3.004, 8.557, 23.488], [10.005, 2.056, 25.077], [6.505, 0.588, 23.686], [6.505, 2.054, 25.081], [2.915, 1.522, 21.658], [1.005, 2.246, 21.752], [8.255, 0.906, 25.503], [1.254, 9.971, 23.975], [3.004, 2.054, 25.082], [0.821, 3.685, 20.287], [2.794, 3.094, 20.268], [8.253, 8.602, 25.449], [2.817, 6.588, 21.513], [4.753, 8.599, 25.447], [8.256, 3.348, 25.451], [4.753, 4.717, 23.978], [6.505, 5.836, 23.687], [8.254, 4.723, 23.981], [2.986, 5.651, 19.781], [-0.141, 5.467, 19.726], [5.154, 3.558, 15.696], [1.256, 8.6, 25.448], [4.755, 9.971, 23.975], [10.008, 9.888, 19.908], [9.997, 6.422, 21.444], [1.256, 6.159, 25.505], [8.263, 10.087, 21.899], [6.499, 3.309, 23.5], [1.104, 7.622, 21.177], [2.622, 1.857, 18.216], [10.294, 4.696, 12.903], [8.703, 6.147, 17.861], [7.434, 7.829, 14.056], [0.058, 5.699, 16.913], [6.821, 4.115, 14.234], [6.08, 10.21, 17.255], [2.032, 2.376, 16.154], [1.066, 1.113, 13.25], [1.304, 3.765, 18.317], [3.088, 0.17, 15.152], [7.832, 5.81, 15.73], [-0.142, 9.621, 17.082], [1.055, 7.074, 15.259], [9.154, 0.477, 13.991], [1.954, 6.14, 13.433], [4.901, 9.46, 15.585], [7.122, 0.509, 15.379], [9.765, 6.669, 13.885], [1.34, 5.526, 10.987], [-0.051, 3.393, 16.464], [3.309, 2.197, 13.681], [7.764, 7.043, 12.003], [6.222, 9.68, 13.931], [2.611, 5.832, 16.396], [5.013, 9.759, 19.012], [4.891, 10.332, 21.764], [0.739, 4.167, 14.639], [2.961, 4.026, 14.955], [7.284, 0.684, 19.791]]}, "notes_on_the_results": {"known_limit": "Where our DFT code holds a lanthanide's 4f shell in the core, it uses pslibrary's PAW files with an added f projector. That projector was set by agreement with VASP, so a repeat in VASP isn't wholly independent. "}, "run_times": ["melt and quench of 2 cells with the learned potential PET-MAD, 64 runs (174 atoms): 2,765 to 5,926 s each on 4 vCPUs (AMD EPYC, Intel Xeon).", "r²SCAN relaxation in our DFT code, 128 runs (174 atoms): 174 to 1,104 s each on 16 vCPUs (AMD EPYC, Intel Xeon).", "HSE06 single point in our DFT code, 4 runs (174 atoms): 585 to 1,023 s each on 16 vCPUs (AMD EPYC, Intel Xeon)."]}